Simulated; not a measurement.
{"material": "amorphous In₈₂Si₁₈ oxide", "family": "amorphous oxide semiconductors", "design": {"base": "In", "second": "Si", "second_percent": 18, "third": null, "third_percent": 0, "fourth": null, "fourth_percent": 0}, "nominal_atomic_percent": {"In": 31.66, "O": 61.39, "Si": 6.95}, "method": "One cell of this glass, which learned potentials quenched from the melt and DFT then relaxed. One cell's values scatter about the glass's. Springs kept the hot anions from pairing. So fast a quench leaves more disorder than a real glass has, and the composition may really crystallise or unmix. VASP then calculated the cells in r²SCAN+rVV10 at one k-point, without spin. A cell counts as relaxed if no force is over 0.15 eV/Å. A learned potential proposes how the ions follow a strain or a field, and directions in which it slides are pinned. That can leave one cell's modulus a fifth too high. The moduli are Voigt's averages, an upper bound. Neighbours are counted within 1.32 times the cation's usual distance to its three nearest anions, and their means are over the cations. The mean bond length averages each kind of bond's median. The formation energy is from the elements' crystals and molecules, whose runs had their own cutoff and k-meshes, with no correction. The electrons' responses are plain r²SCAN's. ε∞ is from our DFT code, by perturbation theory on a 3×3×3 mesh, with the cells as VASP had relaxed them. The ions' part of κ is VASP's, with Born charges from a finite field at one k-point. The spectrum is VASP's, of independent electrons on a 3×3×3 mesh, with the empty bands raised by HSE06's shift. Tauc's line is fitted where α is 30,000 to 200,000 per cm, and no gap is given where it ends well below the cells' lowest transitions. The index is at 633 nm, from our DFT code's ε∞, with that spectrum's dispersion.", "check_against_measurements": {"summary": "Against measurements on dense films and bulk glasses of oxides and oxynitrides, this method's mean error, and its root-mean-square error in a change, were: density 1% low and 5% (45 cases); Young's modulus 18% low and 21% (29 cases); index 1% high and 3% (34 cases); dielectric constant κ 3% low and 37% (76 cases); Tauc gap 13% low and 23% (31 cases, and 1 with no value). Over amorphous materials of all sorts, they were 1% high and 2% for 50 bond lengths, and 1% high and 13% for 53 coordination numbers. No formation energy or thermal conductivity was compared. Those cases had ε∞ from VASP's finite field at one k-point, so the index and κ with our DFT code's ε∞ haven't been compared with measurements.", "properties": {"density": {"bar": "met", "least_change_taken_as_resolved": "12%"}, "Young's modulus": {"bar": "missed, with an error in a change of 21% (23% among films), against a bar of 11% and 64% for predicting no change", "least_change_taken_as_resolved": "26%"}, "refractive index": {"bar": "missed, with an error in a change of 4.1% among films, against a bar of 3.5% and 19% for predicting no change", "least_change_taken_as_resolved": "7%"}, "dielectric constant κ": {"bar": "missed, with an error in a change of 37% (45% among films), against a bar of 15% and 90% for predicting no change", "least_change_taken_as_resolved": "57%"}, "mean bond length": {"bar": "missed, with an error in a change of 2.7% among films, against a bar of 2% and 22% for predicting no change", "least_change_taken_as_resolved": "4%"}, "mean coordination number": {"bar": "missed, with an error in a change of 13% (15% among films), against a bar of 10% and 69% for predicting no change", "least_change_taken_as_resolved": "17%"}}}, "atoms_in_the_cell": {"In": 32, "O": 62, "Si": 7}, "density_g_per_cm3": 6.104, "youngs_modulus_gpa": 85.481, "mean_coordination": 5.308, "mean_bond_length_angstrom": 2.091, "formation_energy_ev_per_atom": -2.013, "static_dielectric_constant": 13.431, "refractive_index": 2.048, "bulk_modulus_gpa": 87.953, "shear_modulus_gpa": 31.943, "electronic_dielectric_constant": 3.993, "hse06_gap_between_levels_at_gamma_ev": 2.287, "failures": [], "structure_from_the_learned_potential": {"cubic_cell_side_angstrom": 10.998, "positions_angstrom": {"In": [[4.652, 10.045, 1.659], [9.904, 1.271, 0.254], [1.952, 3.457, 8.304], [8.473, 6.74, 8.515], [5.624, 7.672, 10.28], [9.406, 1.25, 7.689], [10.806, 8.431, 2.154], [3.529, 9.507, 5.305], [8.643, 6.444, 1.023], [2.98, 6.04, 4.606], [8.619, 9.186, 6.397], [1.221, 3.971, 2.196], [7.93, 3.81, 6.479], [8.21, 10.734, 2.41], [7.116, 3.717, 0.97], [0.142, 0.259, 4.741], [3.269, 6.889, 1.39], [9.21, 2.705, 3.602], [8.439, 9.615, 10.231], [0.201, 9.687, 8.267], [6.019, 5.295, 3.63], [5.788, 9.85, 7.845], [0.748, 6.185, 10.182], [3.548, 3.113, 5.055], [4.002, 4.22, 10.424], [2.083, 9.647, 10.868], [2.741, 7.44, 7.915], [5.69, 6.568, 6.651], [6.925, 0.73, 5.532], [9.623, 5.81, 4.314], [6.289, 8.74, 3.985], [5.94, 0.933, 10.58]], "O": [[8.645, 3.091, 8.462], [3.438, 1.713, 7.026], [5.636, 3.427, 2.626], [10.354, 4.404, 2.859], [10.279, 10.606, 6.544], [5.681, 2.999, 10.699], [4.244, 3.669, 8.342], [1.767, 8.454, 1.551], [4.706, 5.979, 0.085], [9.937, 0.742, 3.13], [7.989, 9.948, 4.516], [9.621, 9.783, 1.075], [6.645, 6.94, 4.811], [7.94, 4.396, 4.411], [10.485, 7.089, 0.433], [2.181, 2.232, 1.722], [7.238, 5.424, 7.508], [4.72, 4.89, 5.406], [0.26, 2.541, 7.394], [9.851, 0.098, 9.394], [1.608, 0.24, 8.446], [3.669, 7.471, 5.977], [8.366, 4.736, 10.568], [8.694, 1.99, 5.739], [7.851, 0.449, 0.234], [0.384, 2.385, 4.712], [7.708, 7.518, 10.394], [10.563, 3.112, 10.322], [4.308, 6.531, 3.08], [3.409, 0.287, 0.16], [7.64, 10.926, 7.368], [2.179, 5.522, 8.831], [4.195, 9.222, 3.442], [8.694, 2.517, 1.559], [2.032, 5.265, 0.695], [7.075, 8.14, 7.375], [0.969, 6.681, 4.548], [1.464, 8.287, 9.426], [0.926, 0.504, 0.194], [7.053, 1.357, 3.532], [9.831, 7.544, 5.732], [6.207, 9.775, 9.9], [10.148, 5.369, 8.906], [5.324, 0.99, 1.673], [4.75, 7.408, 8.407], [1.909, 4.028, 6.213], [9.248, 7.278, 2.894], [4.514, 1.545, 4.193], [6.631, 9.354, 2.018], [5.984, 2.51, 6.572], [4.022, 8.61, 0.296], [3.623, 9.943, 7.511], [1.177, 8.383, 6.69], [2.529, 2.639, 10.163], [5.272, 1.025, 8.639], [5.553, 10.05, 5.697], [9.459, 8.577, 8.525], [2.098, 0.002, 5.716], [10.188, 4.498, 5.921], [2.624, 4.27, 3.628], [0.39, 9.19, 4.203], [7.025, 5.586, 1.836]], "Si": [[0.367, 7.974, 5.327], [2.658, 0.246, 7.254], [5.57, 1.87, 3.011], [0.37, 3.397, 5.981], [2.244, 1.483, 0.319], [4.886, 2.301, 7.747], [9.444, 4.008, 9.575]]}}, "structure_relaxed_by_dft": {"cubic_cell_side_angstrom": 10.978, "positions_angstrom": {"In": [[4.643, 10.016, 1.653], [9.899, 1.262, 0.257], [1.924, 3.453, 8.296], [8.461, 6.72, 8.507], [5.619, 7.652, 10.273], [9.395, 1.241, 7.67], [10.786, 8.424, 2.16], [3.516, 9.488, 5.284], [8.634, 6.436, 1.035], [2.969, 6.02, 4.611], [8.596, 9.164, 6.389], [1.205, 3.966, 2.19], [7.907, 3.792, 6.475], [8.184, 10.715, 2.398], [7.1, 3.707, 0.956], [0.134, 0.267, 4.728], [3.269, 6.871, 1.406], [9.188, 2.705, 3.586], [8.421, 9.599, 10.207], [0.204, 9.667, 8.257], [6.007, 5.272, 3.631], [5.764, 9.828, 7.833], [0.751, 6.182, 10.163], [3.528, 3.095, 5.048], [4.004, 4.221, 10.385], [2.085, 9.622, 10.864], [2.735, 7.425, 7.9], [5.677, 6.542, 6.649], [6.91, 0.723, 5.517], [9.558, 5.811, 4.31], [6.279, 8.7, 3.977], [5.916, 0.924, 10.553]], "O": [[8.635, 3.077, 8.455], [3.433, 1.721, 6.992], [5.606, 3.422, 2.608], [10.319, 4.426, 2.856], [10.265, 10.581, 6.53], [5.675, 2.992, 10.656], [4.235, 3.673, 8.314], [1.771, 8.446, 1.575], [4.714, 5.959, 0.103], [9.926, 0.74, 3.103], [7.972, 9.93, 4.502], [9.604, 9.767, 1.066], [6.663, 6.909, 4.817], [7.905, 4.37, 4.407], [10.472, 7.078, 0.442], [2.192, 2.235, 1.722], [7.216, 5.399, 7.52], [4.707, 4.869, 5.411], [0.25, 2.532, 7.365], [9.842, 0.1, 9.378], [1.597, 0.261, 8.43], [3.671, 7.46, 5.966], [8.368, 4.732, 10.549], [8.687, 1.975, 5.724], [7.833, 0.46, 0.234], [0.382, 2.399, 4.681], [7.702, 7.502, 10.381], [10.577, 3.113, 10.3], [4.314, 6.517, 3.095], [3.418, 0.29, 0.146], [7.624, 10.9, 7.365], [2.184, 5.514, 8.818], [4.183, 9.195, 3.427], [8.699, 2.53, 1.538], [2.023, 5.27, 0.701], [7.053, 8.116, 7.371], [0.965, 6.667, 4.525], [1.465, 8.273, 9.415], [0.934, 0.501, 0.205], [7.048, 1.37, 3.516], [9.809, 7.524, 5.729], [6.189, 9.757, 9.891], [10.144, 5.36, 8.877], [5.32, 0.978, 1.666], [4.737, 7.397, 8.404], [1.895, 4.035, 6.204], [9.212, 7.292, 2.902], [4.51, 1.527, 4.19], [6.615, 9.32, 2.006], [5.987, 2.505, 6.553], [4.007, 8.584, 0.291], [3.602, 9.927, 7.49], [1.176, 8.361, 6.682], [2.536, 2.638, 10.136], [5.249, 1.017, 8.611], [5.538, 10.03, 5.682], [9.446, 8.554, 8.509], [2.088, 0.02, 5.689], [10.147, 4.5, 5.911], [2.617, 4.255, 3.616], [0.389, 9.178, 4.201], [7.022, 5.57, 1.844]], "Si": [[0.365, 7.955, 5.316], [2.643, 0.258, 7.232], [5.556, 1.866, 3.001], [0.359, 3.405, 5.959], [2.253, 1.485, 0.316], [4.877, 2.304, 7.724], [9.445, 4.001, 9.557]]}}, "run_times": ["r²SCAN response to a field in our DFT code, 4 runs (101 atoms): 27 to 35 s each on one H100."]}